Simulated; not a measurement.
{"formula": "KNaRhCl6", "space_group": "P312", "property": "a calculation that gave no result", "of": {"calculation": "magnetocrystalline anisotropy", "settings": {"functional": "r2SCAN", "self-consistent": false}}, "method": {"name": "magnetocrystalline anisotropy, for the crystal as relaxed in r²SCAN+rVV10", "program": "dft"}, "notes": ["The remaining notes are on the crystal's structure and ground state.", "Without a U, the gap in r²SCAN+rVV10 of a compound with moments on an open d shell can be several times too narrow.", "r²SCAN+rVV10 can choose the wrong magnetic order, or give one to a crystal that really has none."], "caution": "The crystal's structure or ground state is in some doubt; see the notes after the results.", "structure": {"cell": {"a": 6.731, "c": 6.266}, "sites": [["K", "1a", 0, 0, 0], ["Na", "1d", "1/3", "2/3", 0.5], ["Rh", "1f", "2/3", "1/3", 0.5], ["Cl", "6l", 0.3897, 0.047, 0.7144]], "relaxed_in": "r²SCAN+rVV10", "starting_structure": "a calculated one from the Alexandria database"}, "ground_state": {"method": "r²SCAN+rVV10", "program": "dft", "energy_above_hull_meV_per_atom": 84, "magnetic_order": "antiferromagnetic"}, "notes_on_the_results": {"notes": ["The anisotropy is not settled, since r²SCAN loses the gap that the crystal has in its ground state; and since the spins' response to spin–orbit coupling could not be solved in second variation. The finest k-mesh has 108 points, with a smearing of 0.1 eV.", "The remaining notes are on the crystal's structure and ground state.", "The Rh ions lie on a symmetry axis and, by a rough count from the net moment, may have their d level partly filled. Uniform strains that split it led to no clearly lower state, but no run started from a Jahn–Teller distortion that alternates from ion to ion. So r²SCAN+rVV10 could have missed a gap that needs such a distortion, or an order of the orbitals or charges.", "The ground state leaves out spin–orbit coupling, which is strong on Rh, and can change or remove the moments, and with them the order and any gap."]}, "run_times": {"this_calculation": ["r²SCAN single point with force-theorem magnetic anisotropy, stopped by an error (18 atoms, 108 k-points, spin-polarised): 3.3 min on 16 vCPUs (Intel Xeon).", "r²SCAN single point (18 atoms, 108 k-points, spin-polarised): 54 s on 16 vCPUs (Intel Xeon).", "pymatgen, Ewald sums of magnetic dipoles: 1 s on 4 vCPUs (Intel Xeon).", "Together these used 67 vCPU-minutes."]}}